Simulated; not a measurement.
{"subject": "Diffusion of one Mg adatom on monolayer h-BN", "series": ["Adatoms on monolayer h-BN, in which the adatom changes", "Mg adatoms on free-standing monolayers, in which the monolayer changes"], "substrate": "The cell has B₂₅N₂₅ and one adatom, in 12.50 × 12.50 Å at 60°, and is 15.5 Å high. The sheet is free-standing, with no atom held, and its unstrained r²SCAN+rVV10 lattice constant is 2.499 Å. The clean slab was relaxed in each semilocal method, also from one random shake, which found nothing lower by over 0.02 eV.", "method": {"r²SCAN+rVV10": "Plane-wave PAW in the DFT code, with a cutoff of 510 eV (the middle of a smooth one), 2 × 2 k-points centred on Γ, Gaussian smearing of 0.01 eV extrapolated to zero, and a dipole correction. Spin is collinear, with a free moment. Each site and saddle is converged to 0.03 eV/Å on DFT's own forces, and each saddle's DFT curvature along its path is negative or nearly zero, unless a doubt says otherwise. Forces had an SCF tolerance of 1e-6 eV an atom, which is looser than the default. Each energy had the default, and the program's search for lower electronic states.", "rev-vdW-DF2": "Converged in the same way at its own lattice constant (+0.4%), with a cutoff of 510 eV. r²SCAN+rVV10's points didn't give its barriers, so it had a search of its own, from those paths.", "PBEsol": "Converged in the same way at its own lattice constant (+0.2%), with a cutoff of 510 eV. Its points began at r²SCAN+rVV10's, and it had no search of its own for other sites or paths.", "HSE06+D3(BJ)": "Single points on r²SCAN+rVV10's structures, at 510 eV, with the search for lower electronic states. D3 has its published weights, under which its coefficients can jump along a path, so the barriers are HSE06's without it. Only each route's highest saddle was repeated.", "search": "The learned potential PET-MAD-S v1.6.0, corrected to this case's 17 r²SCAN+rVV10 points, proposed the structures. From 6 unlike places it found 3 sites and traced 2 paths between sites. Exchange with the surface's atoms isn't covered. Every energy here is DFT's, but which sites a saddle joins, and the stability of each point in other directions, rest on that corrected potential.", "left_out": "The energies have no zero-point or thermal part, and no spin–orbit coupling. The cell is neutral, and the surface has no defects but those named."}, "known_errors": ["Against 87 measured barriers on flat faces, mostly of metals, r²SCAN+rVV10's median error is 26% (0.08 eV), more often too high than too low, which misses our mark of 20%. Between cases that share an adatom or a substrate and differ by over 0.1 eV, it has the right order in 169 of 186 pairs, with a mean error of 47% of the mean difference. The measurements have errors too, and those of different laboratories sometimes differ severalfold. Only 9 of them aren't on metals (Ge(001), Si(001), TiO2(110), graphene), and there the median error is 31% (0.09 eV), or 26% in PBEsol.", "Against 26 measured adsorption energies of metal atoms, nearly all on metals, r²SCAN+rVV10's median error is 26% (0.53 eV; always guessing the measured median gives 15%), and it binds too strongly in 21. That misses our mark of 10%.", "A harder search from other starts, begun on another potential, was made for 10 random cases of this sort. It changed 1 of 8 barriers by over 0.03 eV (+0.03 eV), and 1 more had a value in only one of the searches. Rearranged structures are only met by chance, and it met one over 0.1 eV below the usual search's lowest in none of those cases. In one its lowest site was 0.4 eV (15%) higher.", "In 5 random cases on sheets, a wider cell changed barriers by a mean of 0.01 eV (2% of their mean size) and at most 0.02 eV, and adsorption energies by a mean of 0.03 eV (1% of their mean size) and at most 0.08 eV. In 1 case the larger cell gave no barrier."], "meanings": "An adsorption energy is from the clean slab and the free atom, and is negative where the atom binds. A barrier for hopping is the highest saddle on the lowest route that was found from the adatom's lowest site to a copy of it, less that site's energy. A structure counts as rearranged, and not as a site, if an atom of the slab has left its place, or if the adatom lies over 2 Å below where it would touch the slab from above (by covalent radii).", "doubts": ["Some of these results are doubtful; see the notes after them."], "energies_eV": {"barrier for hopping, in the easiest direction": {"r²SCAN+rVV10": 0.0, "rev-vdW-DF2": 0.0, "PBEsol": 0.0}, "adsorption energy": {"r²SCAN+rVV10": -0.14, "rev-vdW-DF2": -0.149, "PBEsol": -0.066, "HSE06+D3(BJ)": -0.27}}, "not_found": ["HSE06 has no barrier for hopping in the easiest direction, as it puts the saddle's structure 0.001 eV below the site's."], "agreement_between_methods": ["The barrier for hopping spans 0.000 eV among these 3 methods.", "The adsorption energy spans 0.204 eV among these 4 methods, or 131% of their mean size.", "They agree on the sign of each energy that more than one of them gives."], "rates_per_second": {"about": "At 25, 100, 250 and 400 °C, for crossing one copy of that saddle from the site that its barrier counts from, by transition-state theory with no tunnelling or recrossing. The prefactors haven't been checked against measurements, and an error of 0.1 eV in a barrier changes a rate 49-fold at 25 °C and 5.6-fold at 400 °C.", "hopping, in the easiest direction": {"prefactor": "6.2e12, 7.8e12, 1.1e13, 1.4e13 (assumed to be kT/h, so these rates may be tenfold off or more)", "note": "The barrier is under 3 kT from 25 °C in r²SCAN+rVV10, rev-vdW-DF2 and PBEsol. The motion is then no longer by separate hops, and the rate is only a scale.", "r²SCAN+rVV10": "6.2e12, 7.8e12, 1.1e13, 1.4e13", "rev-vdW-DF2": "6.2e12, 7.8e12, 1.1e13, 1.4e13", "PBEsol": "6.2e12, 7.8e12, 1.1e13, 1.4e13", "fastest_over_slowest": "1, 1, 1, 1"}}, "routes_in_r²SCAN+rVV10": {"barrier for hopping, in the easiest direction": "Routes of this height span the whole plane. On the corrected potential one of them has 2 moves, of 1.5 and 1.4 Å, and advances by (1.2, 2.2) Å."}, "sites_and_saddles_in_r²SCAN+rVV10": {"lowest site": {"place": "a hexagon's centre", "nearest_neighbours_A": "1 N at 3.84, 1 B at 3.85, 1 B at 3.86, 2 N at 3.89, 1 B at 3.90, 1 B at 4.55, 1 N at 4.57, 1 N at 4.58, 1 B at 4.62", "height_over_the_clean_slab's_outermost_atom_A": 3.57, "most_displaced_atom_of_the_slab": "N, by 0.02 Å", "adatom's_Bader_charge_e": 0.06, "adatom's_Hirshfeld_moment_muB": 0.0, "highest_filled_and_lowest_empty_level_at_the_sampled_k_points_from_the_vacuum_eV": {"r²SCAN+rVV10": [-4.77, -1.38], "HSE06+D3(BJ)": [-4.99, -1.27]}, "atoms_around_the_adatom_A": "Mg 0.00 0.00 0.00; N 0.01 1.37 -3.59; B -1.24 0.64 -3.59; B 1.26 0.64 -3.59; N -1.24 -0.80 -3.60; N 1.26 -0.80 -3.59; B 0.01 -1.52 -3.59"}, "saddle of the hop": {"energy_over_the_lowest_site_eV": 0.0, "place": "0.3 Å from a hexagon's centre", "nearest_neighbours_A": "1 N at 3.81, 1 B at 3.83, 1 B at 3.88, 1 N at 3.94, 1 N at 3.99, 1 B at 4.01, 1 B at 4.44", "height_over_the_clean_slab's_outermost_atom_A": 3.6, "most_displaced_atom_of_the_slab": "N, by 0.03 Å", "adatom's_Bader_charge_e": 0.06, "adatom's_Hirshfeld_moment_muB": 0.0, "highest_filled_and_lowest_empty_level_at_the_sampled_k_points_from_the_vacuum_eV": {"r²SCAN+rVV10": [-4.77, -1.38], "HSE06+D3(BJ)": [-4.99, -1.27]}, "adatom's_rough_share_of_the_motion_along_the_path": 0.95, "atoms_around_the_adatom_A": "Mg 0.00 0.00 0.00; N -0.95 -0.65 -3.63; B -0.95 0.80 -3.62; B 0.30 -1.37 -3.62; N 0.30 1.52 -3.62; N 1.55 -0.65 -3.62; B 1.55 0.80 -3.61"}}, "in_the_other_searches": {"rev-vdW-DF2": {"lowest site": {"place": "a hexagon's centre", "nearest_neighbours_A": "1 N at 3.86, 2 B at 3.87, 1 N at 3.90, 1 N at 3.91, 1 B at 3.92, 1 B at 4.57, 2 N at 4.59, 1 B at 4.64", "size_of_the_adatom's_moment_muB": 0.0}, "saddle of the easiest hop": {"place": "0.3 Å from a hexagon's centre", "nearest_neighbours_A": "1 B at 3.85, 1 N at 3.87, 1 N at 3.94, 1 B at 3.98, 1 B at 4.05, 1 N at 4.07, 1 N at 4.49, 1 B at 4.52", "size_of_the_adatom's_moment_muB": 0.0}}}, "clean_surface": {"band_edges_on_a_Γ_centred_3x3_mesh_from_the_vacuum_eV": {"r²SCAN+rVV10": [-6.04, -0.84], "HSE06+D3(BJ)": [-6.57, -0.9]}, "the_same_at_the_k_points_of_the_adatom's_runs,_which_can_miss_the_edges": {"r²SCAN+rVV10": [-6.23, -0.84], "HSE06+D3(BJ)": [-6.77, -0.9]}}, "free_atom": {"moment_muB": {"r²SCAN+rVV10": 0.0, "rev-vdW-DF2": 0.0, "PBEsol": 0.0, "HSE06+D3(BJ)": 0.0}}, "notes_on_the_results": {"doubts": ["A barrier this small isn't resolved, and says only that the surface is flat to within about 0.01 eV."]}, "run_times": ["r²SCAN+rVV10 scan of a sheet's lattice constant in the DFT code (2 atoms): 7 s on 8 vCPUs (AMD EPYC).", "r²SCAN+rVV10 relaxation of a clean slab (50 atoms): 38 s on 16 vCPUs (AMD EPYC).", "search for sites and paths on the learned potential PET-MAD-S v1.6.0 (51 atoms): 68 s on 8 vCPUs (AMD EPYC).", "r²SCAN+rVV10 single points that steer the search in the DFT code, 3 runs (51 atoms): 9 to 10 s each on one H100.", "search for sites and paths on the learned potential PET-MAD-S v1.6.0, corrected to the DFT points so far, 6 runs (51 atoms): 87 to 138 s each on 8 vCPUs (AMD EPYC, Intel Xeon).", "r²SCAN+rVV10 points that settle a minimum, and its search for lower states, in the DFT code, 3 runs (51 atoms): 23 to 30 s each on one H100.", "r²SCAN+rVV10 points that settle a saddle, and its search for lower states, in the DFT code (51 atoms): 30 s on one H100.", "r²SCAN+rVV10 single point of a clean slab, with the search for lower states, in the DFT code (50 atoms): 35 s on 16 vCPUs (AMD EPYC).", "r²SCAN+rVV10 states of a free atom in the DFT code (1 atoms): 47 s on 8 vCPUs (AMD EPYC).", "r²SCAN+rVV10 single point of a clean slab, for its band edges, in the DFT code (50 atoms): 6 s on one H200.", "r²SCAN+rVV10 single points for the adatom's vibrations in the DFT code, 2 runs (51 atoms): 17 to 26 s each on one H100.", "rev-vdW-DF2 scan of a sheet's lattice constant in the DFT code (2 atoms): 8 s on 8 vCPUs (AMD EPYC).", "rev-vdW-DF2 relaxation of a clean slab, 2 runs (50 atoms): 7 to 60 s each on 16 vCPUs (AMD EPYC).", "rev-vdW-DF2 single point of a clean slab, with the search for lower states, in the DFT code (50 atoms): 23 s on 16 vCPUs (AMD EPYC).", "rev-vdW-DF2 states of a free atom in the DFT code (1 atoms): 17 s on 8 vCPUs (AMD EPYC).", "rev-vdW-DF2 points that settle a saddle, and its search for lower states, in the DFT code (51 atoms): 68 s on one H100.", "rev-vdW-DF2 points that settle a minimum, and its search for lower states, in the DFT code, 5 runs (51 atoms): 23 to 59 s each on one H100.", "rev-vdW-DF2 single points that steer the search in the DFT code (51 atoms): 10 s on one H100.", "PBEsol scan of a sheet's lattice constant in the DFT code (2 atoms): 7 s on 8 vCPUs (AMD EPYC).", "PBEsol relaxation of a clean slab, 2 runs (50 atoms): 7 to 28 s each on 16 vCPUs (AMD EPYC).", "PBEsol single point of a clean slab, with the search for lower states, in the DFT code (50 atoms): 20 s on 16 vCPUs (AMD EPYC).", "PBEsol states of a free atom in the DFT code (1 atoms): 8 s on 8 vCPUs (AMD EPYC).", "PBEsol points that settle a saddle, and its search for lower states, in the DFT code (51 atoms): 21 s on one H100.", "PBEsol points that settle a minimum, and its search for lower states, in the DFT code, 3 runs (51 atoms): 20 to 42 s each on one H100.", "HSE06+D3(BJ) single point of a clean slab, with the search for lower states, in the DFT code (50 atoms): 27 s on one H200.", "HSE06+D3(BJ) states of a free atom in the DFT code (1 atoms): 50 s on 8 vCPUs (AMD EPYC 9755).", "HSE06+D3(BJ) single point of a clean slab, for its band edges, in the DFT code (50 atoms): 14 s on one H200.", "HSE06+D3(BJ) single points, with the search for lower states, in the DFT code (51 atoms): 23 s on one H100."]}